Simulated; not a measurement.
{"formula": "PdRuTe4", "space_group": "P2_1/c", "property": "relaxed structure and formation energy", "method": {"name": "r²SCAN", "program": "dft", "known_error": "On compounds other than oxides and halides in our tests, it missed measured formation enthalpies by 0.06 eV per atom and volumes by 1.6% on average. Its competing phases and elements may have used any of our builds. Put on one zero, their energies agreed within 0.13 meV per atom in nine of ten, but about one magnetic run in fifty ended in another state."}, "notes": ["A learned potential took the relaxation's first steps, and DFT finished it. No distortion of lower symmetry was looked for, except any that an order of spins or orbitals brings, so the crystal may be unstable against one.", "The values with spin–orbit coupling rest on a further run, with no atom moved. All the others leave it out.", "The hull is built from a list of measured and predicted phases of these elements, in the same method. Most of those were relaxed by a learned potential and then loosely by DFT, which in a few left the potential's cell as it was.", "In our tests the cohesive energies of 22 transition metals missed by 0.4 eV per atom on average, and a compound carries its elements' errors in proportion.", "The states at the Fermi level are averaged over about 0.1 eV.", "A label such as Te1 counts that element's sites, in the structure's order.", "Our list of phases has no other structure of this formula, so none was compared."], "values": {"formation_energy_eV_per_atom": -0.311, "energy_above_hull_meV_per_atom": 54, "cohesive_energy_eV_per_atom": 3.56, "band_gap_eV": 0.0, "states_at_fermi_level_per_eV_per_atom": 0.72, "unenhanced_sommerfeld_coefficient_mJ_per_K2_per_mol_of_atoms": 1.7, "density_g_per_cm3": 8.43, "volume_Å3_per_atom": 23.58, "magnetic_order": "none", "formation_energy_with_spin_orbit_eV_per_atom": -0.303, "band_gap_with_spin_orbit_eV": 0.0, "states_at_fermi_level_with_spin_orbit_per_eV_per_atom": 0.71, "dimensions_of_bonding": 3, "is_polar": false, "nearest_neighbours_Å": {"Ru–Te": 2.64, "Pd–Te": 2.75}, "neighbours": {"Pd": "6 Te (2 at 2.75, 2 at 2.76 and 2 at 2.82 Å) [PdTe₆ octahedron, angles 84 to 96°]", "Ru": "6 Te (2 at 2.64, 2 at 2.67 and 2 at 2.68 Å) [RuTe₆ octahedron, angles 85 to 95°]", "Te1": "1 Ru at 2.64 Å, 2 Pd at 2.75 and 2.76 Å and 1 Te at 2.89 Å", "Te2": "2 Ru at 2.67 and 2.68 Å, 1 Pd at 2.82 Å and 1 Te at 2.89 Å"}, "lowest_mixture_of_other_formulas": [{"formula": "PdTe2", "space_group": "P-3m1", "share_of_atoms": 0.5, "formation_energy_eV_per_atom": -0.334, "structure_is_from": "the Materials Project"}, {"formula": "RuTe2", "space_group": "Pnnm", "share_of_atoms": 0.5, "formation_energy_eV_per_atom": -0.398, "structure_is_from": "the Materials Project"}], "energy_above_that_mixture_meV_per_atom": 54}, "structure": {"cell": {"a": 6.566, "b": 6.585, "c": 6.545, "beta": 90.88}, "sites": [["Pd", "2a", 0, 0, 0], ["Ru", "2d", 0.5, 0, 0.5], ["Te", "4e", 0.1353, 0.1236, 0.3807], ["Te", "4e", 0.3833, 0.6322, 0.3659]], "relaxed_in": "r²SCAN", "before_relaxation": {"source": "a calculated one from the Alexandria database", "space_group": "P2_1/c", "cell": {"a": 6.585, "b": 6.608, "c": 6.573, "beta": 90.77}, "sites": [["Pd", "2a", 0, 0, 0], ["Ru", "2d", 0.5, 0, 0.5], ["Te", "4e", 0.136, 0.1248, 0.3799], ["Te", "4e", 0.382, 0.633, 0.3653]]}}, "notes_on_the_results": {"notes": ["Through its 6 Te, Pd shares corners with 4 Pd (Pd–Te–Pd 115°) and 8 Ru. Through its 6 Te, Ru shares corners with 8 Pd and 4 Ru (Ru–Te–Ru 120°).", "The formation energy is relative to fcc Pd (ferromagnetic in r²SCAN, unlike the real metal; the moments lower that metal by about 10 meV per Pd atom), hcp Ru and trigonal Te.", "No lower state came from starting with parallel or opposed spins. The first, coarse run had moments, which died in the relaxation."]}, "run_times": {"relaxation_and_ground_state": ["The learned potential PET-MAD, first guess at the structure, which DFT may not use (12 atoms): 8 s on 4 vCPUs (Intel Xeon).", "r²SCAN single point, 4 runs (12 atoms): from 25 s (126 k-points, light settings) to 58 s (36 k-points, spin-polarised) on 4 vCPUs (Intel Xeon), summing to 2.3 min.", "r²SCAN single point, 9 runs: from 7 s (12 atoms, 126 k-points, spin-polarised, light settings) to 96 s (24 atoms, 64 k-points, spin-polarised, light settings) on 16 vCPUs, summing to 5.5 min.", "r²SCAN relaxation, 2 runs (12 atoms, 128 k-points, spin-polarised): 22 s (5 steps) and 62 s (6 steps) on 16 vCPUs.", "r²SCAN single point with band energies (12 atoms, 144 k-points, bands at 236 k-points): 31 s on 16 vCPUs (Intel Xeon).", "r²SCAN single point with density of states (12 atoms, 90 k-points, 720-point k-mesh for the density of states): 17 s on 16 vCPUs (Intel Xeon).", "r²SCAN+SOC single point with density of states (12 atoms, 90 k-points, 720-point k-mesh for the density of states): 42 s on 16 vCPUs (AMD EPYC).", "Together these used 2.4 vCPU-hours."]}}